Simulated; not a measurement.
{"formula": "Mn2RuTe6", "space_group": "P-31m", "property": "orbital make-up of the electronic states", "method": {"name": "r²SCAN+rVV10, with Löwdin's projections of the states", "program": "our DFT code", "known_error": "In our tests on 61 crystals, our DFT code and VASP agreed within 0.05 eV on a centre and 1 point on a share nine times in ten, but another choice of orbitals often changes a share by 10 to 60% of itself, and typically moves a centre by 0.1 eV, or by 0.3 for an early metal's d and 0.7 for a metal's p."}, "notes": ["Our DFT code projects the states on free atoms' orbitals, made orthogonal by Löwdin's method, and our own script averages over energy, so counts and shares are approximate.", "A shell's centre is the mean energy of the middle 80% of its filled states, over all its element's atoms, and its marks are the means around their 10% and 90% points. Its count includes its share of the bonds, so a formally empty shell has one too.", "Energies are from the Fermi level, and states are counted down to −12 eV, or −17 for Te 5s and Te 5p. A shell may have gaps between its marks, so its centre is a mean and needn't be a level. Weight in a distant band can pull a mark far out, and the centre too.", "Densities of states are of both spins, and are converged to about 5%, except beside narrow peaks and in dips. Those at the Fermi level are averaged over about 0.1 eV, so beside a steep edge they take in its tail.", "The rest of the states lies in shells that aren't named, such as most elements' outer s, or in no orbital, as between the atoms. Most metals' empty p shells aren't projected on, so their neighbours' counts and shares take in part of that weight.", "These states are calculated without spin–orbit coupling, which would split Te 5p.", "The remaining notes are on the crystal's structure and ground state.", "r²SCAN+rVV10 can give a metal moments that are too large, or that the real one lacks, and can choose the wrong order."], "caution": "The crystal's structure or ground state is in some doubt; see the notes after the results.", "values": {"filled_shells": {"Mn 3d": {"electrons_per_atom": 5.5, "centre_eV": -3.39, "lower_mark_eV": -4.6, "upper_mark_eV": -1.7}, "Ru 4d": {"electrons_per_atom": 7.5, "centre_eV": -2.09, "lower_mark_eV": -4.7, "upper_mark_eV": -0.4}, "Te 5s": {"electrons_per_atom": 1.9, "centre_eV": -11.38, "lower_mark_eV": -12.4, "upper_mark_eV": -8.0}, "Te 5p": {"electrons_per_atom": 4.3, "centre_eV": -3.06, "lower_mark_eV": -5.2, "upper_mark_eV": -0.8}}, "states_at_the_fermi_level_per_eV_per_atom": 0.55, "mean_states_per_eV_per_atom_in_ranges_from_the_fermi_level": {"−1.5 to 0 eV": 0.7, "−0.3 to 0 eV": 0.61, "0 to 0.3 eV": 0.41, "0 to 1.5 eV": 0.62}, "shares_at_the_fermi_level_percent": {"Te 5p": 64, "Ru 4d": 22, "Mn 3d": 9, "Te 5s": 1, "the rest": 4}, "states_at_the_fermi_level_per_eV_per_atom_of_its_element": {"Mn 3d": 0.22, "Ru 4d": 1.08, "Te 5s": 0.009, "Te 5p": 0.53}}, "structure": {"cell": {"a": 6.773, "c": 5.783}, "sites": [["Mn", "2c", "1/3", "2/3", 0], ["Ru", "1a", 0, 0, 0], ["Te", "6k", 0.3274, 0, 0.2529]], "relaxed_in": "r²SCAN+rVV10", "starting_structure": "a calculated one from the Alexandria database"}, "ground_state": {"method": "r²SCAN+rVV10", "program": "our DFT code", "energy_above_hull_meV_per_atom": 102, "magnetic_order": "antiferromagnetic", "kind_of_order_is_decided_in_this_method": false}, "notes_on_the_results": {"notes": ["Within 1.5 eV of the Fermi level the density of states, per eV and atom and averaged over about 0.1 eV, is highest (0.97) at +0.90 eV. Within 1.5 eV of the Fermi level it is lowest (0.29) at +0.45 eV.", "The remaining notes are on the crystal's structure and ground state.", "The magnetic order is undecided, since the lowest states are too close to rank with confidence.", "Against the structure on which the magnetic orders were first compared, the lowest one's relaxation strains the crystal by up to 2.3%."]}, "run_times": {"this_property": ["Our DFT code, r²SCAN+rVV10 single point with density of states (18 atoms, 108 k-points, 726-point k-mesh for the density of states, spin-polarised): 44 s on 16 vCPUs (AMD EPYC)."]}}